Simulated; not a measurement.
{"formula": "K3PbIn3Br8", "space_group": "R-3m", "property": "band gap", "method": {"name": "HSE06, without phonons or spin–orbit coupling, but for the values that name the coupling", "program": "dft", "known_error": "In our tests on ten halides of Tl or Pb, HSE06 without spin–orbit coupling missed the measured gap by 0.3 eV on average, either way."}, "notes": ["The change that spin–orbit coupling makes to the gap is from HSE06 made self-consistent with it.", "In our tests on five halides of Tl or Pb, HSE06's gap with the coupling was 0.4 to 1.0 eV narrower than the measured one.", "Coordinates of k are in the reciprocal axes of the conventional cell."], "structure": {"cell": {"a": 9.205, "c": 22.956}, "sites": [["K", "9d", 0.5, 0, 0.5], ["Pb", "3a", 0, 0, 0], ["In", "9e", 0.5, 0, 0], ["Br", "6c", 0, 0, 0.2479], ["Br", "18h", 0.1539, 0.8461, 0.0786]], "relaxed_in": "r²SCAN+rVV10", "starting_structure": "a calculated one from the Alexandria database"}, "values": {"band_gap_eV": 3.33, "gap_type": "indirect", "valence_top_at": "zone-boundary point k = (0.5, 0, 0.5)", "conduction_bottom_at": "zone-boundary point k = (0, 0, 1.5)", "least_direct_gap_eV": 3.43, "least_direct_gap_at": "zone-boundary point k = (0, 0, 1.5)", "band_gap_with_spin_orbit_eV": 3.08, "least_direct_gap_with_spin_orbit_eV": 3.18}, "ground_state": {"method": "r²SCAN+rVV10", "program": "dft", "energy_above_hull_meV_per_atom": 53, "band_gap_eV": 2.83, "band_gap_with_spin_orbit_eV": 2.58, "magnetic_order": "none"}, "run_times": {"this_property": ["HSE06 single point with band energies (15 atoms, 16 k-points, bands at 2 k-points): 12 s on 16 vCPUs (AMD EPYC).", "HSE06 single point (15 atoms, 2×2×2 k-mesh): 5 s on 16 vCPUs (AMD EPYC).", "HSE06+SOC single point (15 atoms, 2×2×2 k-mesh): 21 s on 16 vCPUs (AMD EPYC).", "Together these used 10 vCPU-minutes."]}}